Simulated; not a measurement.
{"formula": "Ba4BiAsO", "space_group": "I4mm", "property": "electric field gradients and quadrupole couplings", "method": {"name": "r²SCAN+rVV10", "program": "dft", "known_error": "In our tests on 74 crystals, 83 quadrupole couplings of various elements lay typically 10% from the measured ones, and within 25% four times in five, though small ones can be far off."}, "notes": ["The gradients are for atoms at rest. Vzz is the tensor's principal value of largest size. A coupling is the size of eQVzz/h, for the isotope's tabulated quadrupole moment Q (Stone, IAEA, INDC(NDS)-0833, 2021, and for Bi arXiv:2503.19488). A site's number counts its element's sites in the structure's order. The gradients are calculated with harder PAW data than usual, which can change the gradients at elements other than Bi by about a tenth.", "Spin–orbit coupling is left out, which can move the gradients at and beside Bi. In our tests it moved some heavy elements' by next to nothing, and Bi's in Bi₂Se₃ by over half.", "The remaining notes are on the crystal's structure and ground state.", "The ground state's two gaps alone don't show whether spin–orbit coupling has inverted the bands.", "Without spin–orbit coupling, the gap in r²SCAN+rVV10 of a compound of Pb, Bi or Po can be far wider than the real one, as it is in PbTe and Bi₂Te₃.", "With spin–orbit coupling a gap in r²SCAN+rVV10 is usually too narrow, unless the bands are inverted, so it needn't be nearer the real one than the gap without."], "structure": {"cell": {"a": 5.169, "c": 18.385}, "sites": [["Ba", "2a", 0, 0, 0], ["Ba", "2a", 0, 0, 0.3566], ["Ba", "4b", 0, 0.5, 0.1608], ["Bi", "2a", 0, 0, 0.8048], ["As", "2a", 0, 0, 0.5341], ["O", "2a", 0, 0, 0.1395]], "relaxed_in": "r²SCAN+rVV10", "starting_structure": "a calculated one, made by putting other elements into a structure from the Materials Project or the Crystallography Open Database and relaxing it with the learned potential PET-OMat"}, "values": {"sites": {"Ba1": {"Vzz_1e21_V_per_m2": -14.2, "asymmetry": 0.0, "isotope": "137Ba", "quadrupole_coupling_size_MHz": 81.3, "highest_NQR_line_MHz": 40.6}, "Ba2": {"Vzz_1e21_V_per_m2": 3.63, "asymmetry": 0.0, "isotope": "137Ba", "quadrupole_coupling_size_MHz": 20.7, "highest_NQR_line_MHz": 10.3}, "Ba3": {"Vzz_1e21_V_per_m2": -16.5, "asymmetry": 0.49, "isotope": "137Ba", "quadrupole_coupling_size_MHz": 94.1, "highest_NQR_line_MHz": 48.9}, "Bi": {"Vzz_1e21_V_per_m2": -10.8, "asymmetry": 0.0, "Vzz_axis": "along c (towards a neighbouring Ba)", "isotope": "209Bi", "quadrupole_coupling_size_MHz": 110, "highest_NQR_line_MHz": 18.3}, "As": {"Vzz_1e21_V_per_m2": -3.24, "asymmetry": 0.0, "isotope": "75As", "quadrupole_coupling_size_MHz": 24.4, "highest_NQR_line_MHz": 12.2}, "O": {"Vzz_1e21_V_per_m2": 2.15, "asymmetry": 0.0, "isotope": "17O", "quadrupole_coupling_size_MHz": 1.33, "highest_NQR_line_MHz": 0.399}}}, "ground_state": {"method": "r²SCAN+rVV10", "program": "dft", "energy_above_hull_meV_per_atom": 0, "magnetic_order": "none"}, "notes_on_the_results": {"notes": ["By Löwdin's projections, Bi's p orbital along the axis of Vzz holds 1.34 electrons, and the two across it 1.33 each on average. These counts move charge from anions to cations, so they compare only between sites with like neighbours, and to about 0.03 electron. In our tests an imbalance of under 0.2 electron followed the gradient poorly."]}, "run_times": {"this_property": ["r²SCAN+rVV10 single point with electric field gradients (7 atoms, 147 k-points, 800 eV cutoff): 59 s on 4 vCPUs (AMD EPYC).", "r²SCAN+rVV10 single point (7 atoms, 147 k-points): 22 s on 4 vCPUs (AMD EPYC).", "Together these used 5.4 vCPU-minutes."]}}